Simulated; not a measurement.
{"formula": "Li3Y2NpS6", "space_group": "C2/m", "property": "a calculation that gave no result", "of": {"calculation": "an absorption spectrum", "settings": {"gap": "HSE06", "wavelength": 589, "thickness": 500}}, "method": {"name": "an absorption spectrum, for the crystal as relaxed in r²SCAN", "program": "dft"}, "notes": ["The remaining notes are on the crystal's structure and ground state.", "A partly filled 5f shell has several states in r²SCAN, and a calculation can end in one that is up to 0.1 eV per atom above the lowest, with another gap and another ranking of the magnetic orders.", "The ground state's moments on neptunium are the spins alone, without the orbital moments that spin–orbit coupling brings. The real moments on neptunium, and their order, may be quite different, or they may vanish.", "With moments on an open 5f shell, the gap in r²SCAN was typically one to two thirds of HSE06's in our tests, both without spin–orbit coupling, which may narrow them.", "With spin–orbit coupling a gap in r²SCAN is usually too narrow, so it needn't be nearer the real one than the gap without.", "r²SCAN can choose the wrong magnetic order, or give one to a crystal that really has none."], "structure": {"cell": {"a": 6.846, "b": 11.867, "c": 6.575, "beta": 110.23}, "sites": [["Li", "2a", 0, 0, 0], ["Li", "4g", 0, 0.3285, 0], ["Y", "4h", 0, 0.1663, 0.5], ["Np", "2d", 0, 0.5, 0.5], ["S", "4i", 0.2434, 0, 0.7512], ["S", "8j", 0.2468, 0.17, 0.2495]], "relaxed_in": "r²SCAN", "starting_structure": "a calculated one from the Alexandria database"}, "ground_state": {"method": "r²SCAN", "program": "dft", "energy_above_hull_meV_per_atom": 13, "magnetic_order": "antiferromagnetic"}, "notes_on_the_results": {"notes": ["The electrons settled in another state when the spectrum was calculated."]}, "run_times": {"this_calculation": ["r²SCAN single point with independent-particle optics (24 atoms, 96 k-points, 1 k-point for the optics, 78 empty bands, spin-polarised): 3.0 min on 16 vCPUs (Intel Xeon)."]}}